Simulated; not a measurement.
{"formula": "Mg2SiO4", "space_group": "Fd-3m", "property": "point defect", "of": {"defect": "Cr on Mg's site"}, "method": {"name": "r²SCAN supercell at one k-point, searched from several starting structures in PBEsol, corrected for its size, and set against HSE06's band edges", "program": "VASP 6.6.1, with our DFT code for the band edges and the permittivity, and pydefect 0.10.1 for the correction", "known_error": "Twenty-nine levels of Ti to Cu, nearly all in tetrahedral semiconductors, were 0.2 eV from measured ones on average, but both in gaps of over 3.5 eV were 0.8 too high; formation energies were 0.5 eV off for Schottky and Frenkel pairs, nearly all in halides, and a like calculation of neutral oxygen vacancies was 0.8 eV off."}, "notes": ["Only the nearest neighbours are listed, so longer bonds may be left out.", "The remaining notes are on the crystal's structure and ground state.", "A real form can lie above another if it is made at high pressure or temperature. DFT can also misrank two forms, as r²SCAN puts rutile above anatase, and hcp Co above bcc.", "The gap in r²SCAN is typically 20 to 30% too narrow, by our tests."], "caution": "Some of these results are doubtful; see the notes after them.", "values": {"stable_charges": null, "transition_levels": null}, "structure": {"origin_choice": 2, "cell": {"a": 8.061}, "sites": [["Mg", "16c", 0, 0, 0], ["Si", "8b", 0.375, 0.375, 0.375], ["O", "32e", 0.2558, 0.2558, 0.2558]], "relaxed_in": "r²SCAN", "starting_structure": "a calculated one from the Materials Project"}, "ground_state": {"method": "r²SCAN", "program": "our DFT code", "energy_above_hull_meV_per_atom": 55, "magnetic_order": "none"}, "notes_on_the_results": {"notes": ["Charges from +4 to −2 were calculated, in a supercell of 84 atoms whose images lie 9.9 Å apart. There, at one mean-value k-point, away from Γ, VASP relaxed 42 defect structures with PBEsol, and then, with r²SCAN, the best at each charge that the defect held. A relaxation stops, often at its first step in the second functional, once it is predicted to gain under 4 meV more in the first or 8 meV in the second, and that gain is counted. One that runs out of steps may have up to 50 meV left. The size correction (after Kumagai and Oba) uses a static permittivity of 7.5.", "The band edges are HSE06's, by our DFT code, 7.0 eV apart. Aligned by the mean electrostatic potential, HSE06's valence-band top lies 0.89 eV below r²SCAN's, and its conduction-band bottom 0.13 eV above r²SCAN's, whose gap is 5.95 eV with the supercell's settings. Unless it is said below, a deep level stays put while those edges move, so its depth changes by that edge's shift.", "The defect's levels aren't settled, since at a charge of +1 a run didn't finish or didn't settle.", "The study goes on without counting those runs of the defect, so none of the numbers below is settled. As the Fermi level rises through the gap, the defect's charge goes from +2 to +1, then 0, then −1. (+2/+1) lies 0.76 eV above the valence-band top and 6.22 eV below the conduction-band bottom. (+1/0) lies 4.92 eV above the valence-band top and 2.06 eV below the conduction-band bottom. (0/−1) lies 6.87 eV above the valence-band top and 0.11 eV below the conduction-band bottom.", "At a charge of +2, with two unpaired electrons and 89% of the atoms' spin on one Cr, it has 6 O at 1.94 to 1.97 Å, where Mg had 6 O at 2.06 Å. At a charge of +1, with three unpaired electrons and 98% of the atoms' spin on one Cr, it has 6 O at 2.01 Å, where Mg had 6 O at 2.06 Å. At a charge of 0, with four unpaired electrons and 96% of the atoms' spin on one Cr, it has 6 O at 2.05 to 2.19 Å, where Mg had 6 O at 2.06 Å. At a charge of −1, with five unpaired electrons and 94% of the atoms' spin on one Cr, it has 6 O at 2.22 Å, where Mg had 6 O at 2.06 Å.", "Formation energy, not settled: 0.28 eV with the Fermi level in mid-gap (−3.97 eV at the valence-band top and 1.60 eV at the conduction-band bottom), under the conditions of growth that favour the defect most, with chemical potentials, counted from the elements at 0 K, of −1.20 eV for Cr and −2.67 eV for Mg, in equilibrium with solid Mg₁₄Si₅O₂₄, solid MgSiO₃ from the Materials Project, solid MgCr₂O₄ from the Materials Project and solid Mg₃₂Si₁₆O₆₃. Where the energy is below zero, the defect would form until it had moved the Fermi level. These energies put the crystal 27 meV per atom above its competing phases of other formulas, which is within the functional's error, so it is taken as level with them, which narrows the chemical potentials' range or fixes them.", "At a charge of 0 the defect can capture a hole from the valence-band top, which frees 4.92 eV. Its luminescence isn't settled, since its levels aren't, so these numbers are only for information. The atoms then move, by 1.5 amu^½ Å in mass-weighted distance, and give 1.42 eV to phonons, so the emission peaks at 3.51 eV. Of that relaxation, 0.45 eV is the correction for the cell's size, mostly for the ions' polarisation beyond it. The motion and its forces are only those within the cell. By the forces that set off that motion, the phonons' mean energy is 81 meV, and so the Huang–Rhys factor is 18. That makes the band 0.80 eV wide at half its height in the cold, and 0.83 eV at 300 K. The two states' parabolas cross 2.2 eV up, which is the classical barrier to capture without light. Any error in HSE06's gap passes into these energies.", "At a charge of +2, +1 and 0 at least one starting structure didn't settle, or rearranged the whole cell, and is left out. Where Cr has a partly filled d or f shell, its levels are less sure, since r²SCAN misplaces such a shell. The spin isn't settled, since with two unpaired electrons the charge of 0 lies only about 0.11 eV higher than with four.", "The remaining notes are on the crystal's structure and ground state.", "The crystal lies 55 meV per atom above another structure of this formula, a measured one (COD 9014297) in space group Pnma."]}, "run_times": {"this_property": ["Our DFT code, r²SCAN single point (14 atoms, 4×4×4 k-mesh): 2 s on 4 vCPUs (AMD EPYC 9R45).", "Our DFT code, HSE06 single point with band energies (14 atoms, 4×4×4 k-mesh, bands at 1 k-point): 18 s on 16 vCPUs (AMD EPYC).", "Our DFT code, r²SCAN single point with band energies (14 atoms, 5×5×5 k-mesh, bands at 4 k-points): 6 s on 4 vCPUs (AMD EPYC).", "Our DFT code, r²SCAN DFPT Γ-point phonons, permittivity and Born charges with their ground state (14 atoms, 4×4×4 k-mesh, further k-points of its own for the field's response): 22 s on 4 vCPUs (AMD EPYC 9R45).", "pydefect, finite-size charge corrections, 38 runs: 2 to 3 s each on 4 vCPUs, summing to 87 s.", "Its runs, timed or not, include those on the perfect crystal, and any on an element, but not those behind its hull of competing phases."]}}